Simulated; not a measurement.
{"material": "YSi on InAlAs₂(001)", "family": "semiconductors under one contact", "design": {"semiconductor": "InAlAs2", "face": "(001)", "contact": "YSi"}, "name": "YSi on InAlAs₂(001)", "semiconductor": "InAlAs2", "semiconductor_face": "(001)", "contact": "YSi", "contact_structure": "CrB type", "contact_space_group": "Cmcm", "spin": "none, so any magnetic order is left out", "terminating_element": null, "segregated_element": null, "method": "Periodic cells of alternating semiconductor and contact, each with two interfaces and its own orientation of the contact, which takes the strain. The learned potential PET-MAD chose each cell's endings and arrangement. Our DFT code then relaxed all but the semiconductor's middle in r²SCAN (PAW, 480 eV). A barrier joins r²SCAN's Fermi level to the bulk's HSE06 band edges through the electrostatic potential in that middle, with spin–orbit coupling in the valence edge. It and the interface energy are means of the cell's two interfaces. The interface energy is against the bulk semiconductor and the strained contact, whose strain energy is the learned potential's, at the chemical potentials given, which are in the middle of any range that is left free, and against the pure element for any added atoms. That with no reservoir has each cell at the potentials that favour it least, of those that the two crystals allow with the difference between the two mixed elements held as given. A relaxation has settled once its forces are under 0.12 eV/Å and the next step promises under 0.03 eV, or once they are under 0.35 eV/Å and two steps have gained under 0.03 eV.", "check_against_measurements": {"summary": "The calculated electron barriers were compared with 84 published values, for cleanly laid metals and a few silicides on 16 semiconductors, and their difference between two semiconductors under one contact was 0.42 eV off (root mean square), or 0.38 eV without two partly finished cases. Diamond, SiC, GaN and ZnO were then set aside, as their barriers had been 0.6 to 1.2 eV off in separate checks of changing the contact, and on the other eleven it was 0.30 eV off, against 0.58 eV for predicting none, with barriers that were 0.16 eV too low on average, and nearly 0.4 eV on ZnS, ZnTe and CdTe. The difference between two contacts on one III–V crystal was worse than predicting none, and so was that between two nitrides or other such compounds on Si or Ge. On Ge, counting a later comparison, six of the seven contacts that were calculated under 0.35 eV measure 0.49 to 0.60. The ordered alloys, InAs, GaSb, AlSb, AlP, BP, BAs, BeTe, CdSe, the polar faces of CdS, compound contacts on any of these but Si and Ge, hole barriers, interface energies and the effect of changing the face are unchecked.", "properties": {"electron barrier": {"bar": "missed, with an error in a change of 0.42 eV, against a bar of 0.40 and 1.50 for predicting no change, once two partly finished cases are counted", "least_change_taken_as_resolved": "0.45 eV"}}, "failed": {"a barrier's change between two contacts on one III–V crystal": "an error in a change of 0.22 eV, against a bar of 0.40 and 0.17 for predicting no change", "a barrier's change between two nitrides or other such compounds on Si or Ge": "an error in a change of 0.36 eV, against a bar of 0.40 and 0.26 for predicting no change"}}, "notes": ["arsenic's chemical potential is against its layers as r²SCAN relaxed them, which lie much further apart than in grey arsenic", "every interface is clean and at 0 K; the search lets the outer 3 to 4 Å of each crystal mix, which for a reactive metal can take up most or all of the contact, as that may be only 11 Å thick", "the search is short and can miss the lowest arrangement, and the barriers have no image lowering or band bending", "the k-mesh is shifted to leave out the zone's centre, so states at a band's very edge aren't sampled; a negative barrier means that the Fermi level lies in the band, and its size is rough", "VASP supplied the band edges' small steps from the k-mesh to the true extrema, and the spin–orbit shift", "the two mixed elements' chemical potentials differ as the energies of formation of InAs and AlAs do, or as nearly as the contact allows", "InAlAs₂ is an ordered crystal, which stands for the alloy with equal parts"], "caution": "Some of these results are doubtful; see the notes after them.", "electron_barrier_eV": 0.3, "hole_barrier_eV": 1.06, "hse06_band_gap_eV": 1.36, "interface_energy_J_per_m2": -0.11, "interface_energy_with_no_reservoir_J_per_m2": 0.9, "values_are": "means over the cells", "cells_without_a_result": 0, "barrier_standard_error_eV": 0.1, "barrier_standard_error_is": "from the difference between a cell's two interfaces", "chemical_potentials_against_the_elements_eV": {"In": -0.37, "Al": -0.85, "As": -0.37, "Y": -0.92, "Si": -0.92}, "cells": [{"contact_face": "(110)", "contact_strains_percent": [3.1, 2.1], "area_angstrom2": 69.1, "formula": "Al16As34In14Si18Y26", "electron_barrier_eV": 0.42, "hole_barrier_eV": 0.94, "interface_energy_J_per_m2": -0.19, "rough_electron_barriers_at_the_semiconductors_upper_and_lower_faces_from_the_field_in_its_middle_eV": [0.73, 0.11], "k_mesh": [4, 2, 1], "largest_force_eV_per_angstrom": 0.048, "relaxation_settled": true, "thickest_mixed_layer_angstrom": 2.2, "contact_atoms": 44, "contact_atoms_over_3.6_angstrom_from_the_semiconductors": 30, "structure_from_the_learned_potential": {"lattice_angstrom": [[4.156, 4.156, 0.0], [-8.311, 8.311, 0.0], [2.611, -2.728, 38.015]], "species": ["Si", "Si", "Si", "Si", "Si", "Si", "Y", "Y", "Y", "Y", "Y", "Y", "As", "As", "As", "As", "As", "Y", "In", "In", "Al", "Al", "Al", "Al", "As", "As", "As", "As", "In", "In", "In", "In", "As", "As", "As", "As", "Al", "Al", "Al", "Al", "As", "As", "As", "As", "In", "In", "In", "In", "As", "As", "As", "As", "Al", "Al", "Al", "Al", "As", "As", "As", "As", "In", "In", "In", "In", "As", "As", "As", "As", "Al", "Al", "Al", "Y", "As", "Al", "As", "As", "As", "As", "Y", "Y", "Y", "Y", "Y", "Y", "Si", "Si", "Si", "Si", "Si", "Si", "Y", "Y", "Y", "Y", "Y", "Y", "Si", "Si", "Si", "Si", "Si", "Si", "Y", "Y", "Y", "Y", "Y", "Y"], "cartesian_positions_angstrom": [[-0.095, 0.489, -14.189], [-2.941, 3.339, -14.146], [-5.63, 6.05, -14.091], [-3.888, 10.555, -13.457], [1.638, 5.032, -13.546], [-1.219, 7.805, -13.418], [-0.447, 3.019, -12.66], [-5.869, 8.476, -12.509], [-3.24, 5.777, -12.36], [-2.473, 9.414, -10.972], [0.36, 6.505, -11.267], [3.022, 3.64, -11.307], [0.883, 1.534, -10.794], [-1.508, 4.422, -10.544], [-4.466, 7.429, -10.183], [-4.865, 4.01, -9.277], [-4.201, 10.797, -8.785], [-2.627, 5.932, -8.55], [-1.632, 1.8, -8.937], [1.314, 2.654, -8.487], [-0.023, 7.405, -7.099], [-4.239, 8.626, -7.658], [0.139, 0.21, -7.231], [0.215, 4.745, -7.143], [-2.174, 8.218, -6.056], [-6.092, 8.329, -5.972], [2.244, 4.178, -5.803], [-2.044, 4.164, -6.029], [-2.078, 6.233, -4.298], [-6.233, 6.233, -4.298], [2.078, 2.078, -4.298], [2.078, 6.233, -4.298], [0.0, 6.233, -2.695], [-4.156, 6.233, -2.695], [-4.156, 10.389, -2.695], [0.0, 2.078, -2.695], [0.0, 8.311, -1.348], [-4.156, 8.311, -1.348], [0.0, 0.0, -1.348], [0.0, 4.156, -1.348], [-2.078, 8.311, 0.0], [-6.233, 8.311, 0.0], [2.078, 4.156, 0.0], [-2.078, 4.156, 0.0], [-2.078, 6.233, 1.603], [-6.233, 6.233, 1.603], [2.078, 2.078, 1.603], [2.078, 6.233, 1.603], [0.0, 6.233, 3.206], [-4.156, 6.233, 3.206], [-4.156, 10.389, 3.206], [0.0, 2.078, 3.206], [0.0, 8.311, 4.554], [-4.156, 8.311, 4.554], [0.0, 0.0, 4.554], [0.0, 4.156, 4.554], [-2.071, 8.258, 5.918], [-6.222, 8.281, 5.926], [2.076, 4.119, 5.875], [-2.092, 4.275, 5.894], [2.013, 6.284, 7.324], [-2.107, 10.322, 7.511], [-6.19, 10.373, 7.535], [-2.064, 6.273, 7.673], [-0.114, 1.991, 8.895], [0.149, 6.215, 9.207], [-4.237, 6.172, 9.248], [-4.08, 10.306, 9.253], [0.099, 3.948, 10.309], [-4.705, 8.25, 10.566], [-3.778, 4.117, 10.608], [3.766, 4.333, 11.094], [1.657, 2.375, 11.596], [-2.775, 9.522, 11.706], [-1.718, 4.679, 11.775], [-0.778, 8.585, 12.798], [2.13, 5.628, 13.015], [-3.282, 11.337, 13.196], [-2.741, 6.529, 13.602], [0.103, 3.636, 13.657], [-5.448, 9.289, 13.699], [0.867, 7.262, 14.829], [-1.887, 9.942, 15.081], [3.574, 4.457, 15.097], [-1.179, 5.239, 15.918], [-3.972, 7.945, 15.957], [1.551, 2.379, 16.002], [-3.574, 5.521, 16.592], [-0.887, 2.789, 16.637], [-6.385, 8.295, 16.675], [-1.501, 7.628, 17.717], [-4.291, 10.389, 17.75], [1.223, 4.874, 17.738], [-4.895, 6.99, 18.846], [0.607, 1.472, 18.86], [-2.138, 4.254, 18.847], [-2.792, 9.115, 19.955], [2.728, 3.579, 19.964], [-0.032, 6.353, 19.951], [-2.465, 6.673, 20.543], [-5.251, 9.443, 20.55], [0.281, 3.908, 20.554], [-4.495, 4.61, 21.655], [-7.292, 7.412, 21.648], [-1.776, 1.869, 21.664], [-3.732, 8.144, 22.753], [1.755, 2.654, 22.772], [-0.982, 5.384, 22.786]]}, "structure_relaxed_in_r2scan": {"lattice_angstrom": [[4.156, 4.156, 0.0], [-8.311, 8.311, 0.0], [2.695, -2.801, 38.024]], "species": ["Si", "Si", "Si", "Si", "Si", "Si", "Y", "Y", "Y", "Y", "Y", "Y", "As", "As", "As", "As", "As", "Y", "In", "In", "Al", "Al", "Al", "Al", "As", "As", "As", "As", "In", "In", "In", "In", "As", "As", "As", "As", "Al", "Al", "Al", "Al", "As", "As", "As", "As", "In", "In", "In", "In", "As", "As", "As", "As", "Al", "Al", "Al", "Al", "As", "As", "As", "As", "In", "In", "In", "In", "As", "As", "As", "As", "Al", "Al", "Al", "Y", "As", "Al", "As", "As", "As", "As", "Y", "Y", "Y", "Y", "Y", "Y", "Si", "Si", "Si", "Si", "Si", "Si", "Y", "Y", "Y", "Y", "Y", "Y", "Si", "Si", "Si", "Si", "Si", "Si", "Y", "Y", "Y", "Y", "Y", "Y"], "cartesian_positions_angstrom": [[-0.132, 0.543, -14.191], [-2.971, 3.408, -14.161], [-5.674, 6.122, -14.081], [-3.954, 10.62, -13.435], [1.608, 5.085, -13.527], [-1.26, 7.863, -13.441], [-0.474, 3.054, -12.692], [-5.928, 8.541, -12.496], [-3.279, 5.842, -12.386], [-2.498, 9.45, -10.935], [0.299, 6.585, -11.321], [2.92, 3.687, -11.246], [0.774, 1.557, -10.746], [-1.515, 4.495, -10.593], [-4.49, 7.466, -10.17], [-4.88, 4.031, -9.222], [-4.283, 10.837, -8.737], [-2.631, 5.94, -8.568], [-1.57, 2.094, -9.002], [1.307, 2.499, -8.329], [-0.065, 7.404, -7.047], [-4.259, 8.645, -7.653], [0.188, 0.222, -7.157], [0.213, 4.732, -7.234], [-2.209, 8.235, -6.028], [-6.048, 8.28, -5.913], [2.237, 4.199, -5.824], [-2.073, 4.142, -6.037], [-2.078, 6.233, -4.298], [-6.233, 6.233, -4.298], [2.078, 2.078, -4.298], [2.078, 6.233, -4.298], [0.0, 6.233, -2.695], [-4.156, 6.233, -2.695], [-4.156, 10.389, -2.695], [0.0, 2.078, -2.695], [0.0, 8.311, -1.348], [-4.156, 8.311, -1.348], [0.0, 0.0, -1.348], [0.0, 4.156, -1.348], [-2.078, 8.311, 0.0], [-6.233, 8.311, 0.0], [2.078, 4.156, 0.0], [-2.078, 4.156, 0.0], [-2.078, 6.233, 1.603], [-6.233, 6.233, 1.603], [2.078, 2.078, 1.603], [2.078, 6.233, 1.603], [0.0, 6.233, 3.206], [-4.156, 6.233, 3.206], [-4.156, 10.389, 3.206], [0.0, 2.078, 3.206], [0.0, 8.311, 4.554], [-4.156, 8.311, 4.554], [0.0, 0.0, 4.554], [0.0, 4.156, 4.554], [-2.071, 8.271, 5.923], [-6.225, 8.292, 5.89], [2.06, 4.169, 5.843], [-2.098, 4.306, 5.902], [1.987, 6.312, 7.336], [-2.096, 10.353, 7.494], [-6.257, 10.409, 7.447], [-2.099, 6.306, 7.702], [-0.12, 2.043, 8.881], [0.126, 6.265, 9.216], [-4.289, 6.287, 9.292], [-4.18, 10.531, 9.044], [0.142, 3.975, 10.298], [-4.665, 8.562, 10.395], [-3.77, 4.19, 10.614], [3.801, 4.361, 11.094], [1.782, 2.304, 11.538], [-2.83, 9.218, 12.082], [-1.671, 4.706, 11.765], [-0.701, 8.403, 12.859], [2.172, 5.597, 13.016], [-3.122, 11.352, 13.114], [-2.671, 6.395, 13.76], [0.145, 3.573, 13.644], [-5.409, 9.268, 13.792], [0.892, 7.149, 14.919], [-1.871, 9.894, 15.088], [3.612, 4.388, 15.08], [-1.135, 5.138, 15.983], [-3.935, 7.909, 16.017], [1.57, 2.355, 16.033], [-3.584, 5.45, 16.634], [-0.858, 2.7, 16.665], [-6.37, 8.239, 16.689], [-1.477, 7.577, 17.748], [-4.266, 10.355, 17.769], [1.269, 4.833, 17.774], [-4.875, 6.956, 18.863], [0.643, 1.428, 18.874], [-2.116, 4.198, 18.862], [-2.756, 9.088, 19.969], [2.771, 3.556, 19.981], [0.002, 6.322, 19.983], [-2.453, 6.628, 20.558], [-5.224, 9.4, 20.568], [0.299, 3.86, 20.572], [-4.468, 4.584, 21.68], [-7.257, 7.382, 21.667], [-1.748, 1.841, 21.686], [-3.706, 8.12, 22.761], [1.794, 2.617, 22.781], [-0.966, 5.361, 22.797]]}}, {"contact_face": "(021)", "contact_strains_percent": [2.2, 0.6], "area_angstrom2": 86.3, "formula": "Al20As47In20Si24Y31", "electron_barrier_eV": 0.35, "hole_barrier_eV": 1.01, "interface_energy_J_per_m2": -0.02, "k_mesh": [4, 4, 1], "largest_force_eV_per_angstrom": 0.074, "relaxation_settled": true, "thickest_mixed_layer_angstrom": 2.2, "contact_atoms": 55, "contact_atoms_over_3.6_angstrom_from_the_semiconductors": 37, "structure_from_the_learned_potential": {"lattice_angstrom": [[4.156, 8.311, 0.0], [-8.311, 4.156, 0.0], [-3.75, 1.892, 40.269]], "species": ["Y", "Y", "Y", "Y", "Y", "Y", "Si", "Si", "Si", "Si", "Si", "Si", "Y", "Y", "Y", "Y", "Y", "Y", "As", "As", "As", "As", "As", "As", "Y", "In", "In", "In", "In", "In", "As", "As", "As", "As", "As", "Al", "Al", "Al", "Al", "Al", "As", "As", "As", "As", "As", "In", "In", "In", "In", "In", "As", "As", "As", "As", "As", "Al", "Al", "Al", "Al", "Al", "As", "As", "As", "As", "As", "In", "In", "In", "In", "In", "As", "As", "As", "As", "As", "Al", "Al", "Al", "Al", "Al", "As", "As", "As", "As", "As", "In", "In", "In", "In", "In", "As", "As", "As", "As", "As", "Al", "Al", "Al", "Al", "Al", "As", "As", "As", "As", "As", "As", "Y", "Y", "Y", "Y", "Y", "Y", "Si", "Si", "Si", "Si", "Si", "Si", "Y", "Y", "Y", "Y", "Y", "Y", "Si", "Si", "Si", "Si", "Si", "Si", "Y", "Y", "Y", "Y", "Y", "Y", "Si", "Si", "Si", "Si", "Si", "Si"], "cartesian_positions_angstrom": [[-7.319, 5.338, -17.288], [0.964, 8.129, -17.274], [-3.189, 6.738, -17.248], [2.066, 4.752, -17.053], [-2.06, 10.298, -17.061], [-2.056, 3.393, -17.041], [-4.67, 11.212, -15.954], [-4.661, 4.251, -15.877], [-0.546, 5.682, -15.849], [-1.254, 1.089, -15.446], [-5.475, 6.586, -15.453], [-1.301, 8.025, -15.405], [-4.041, 8.832, -14.22], [1.377, 7.005, -14.003], [0.342, 10.292, -13.992], [-6.926, 4.122, -13.961], [-2.849, 5.55, -13.849], [0.306, 3.36, -13.837], [-1.183, 0.852, -13.066], [-5.404, 6.274, -12.767], [-1.291, 7.782, -12.811], [-2.187, 10.06, -12.368], [2.034, 5.112, -12.14], [-2.02, 3.605, -11.986], [-4.103, 8.289, -10.751], [1.943, 7.049, -10.29], [-1.951, 5.835, -10.44], [-6.208, 5.61, -10.212], [-2.073, 1.636, -10.136], [-2.01, 11.134, -9.953], [-4.08, 6.266, -8.66], [-4.246, 10.379, -8.679], [-0.018, 6.239, -8.687], [0.058, 2.078, -8.66], [-4.121, 2.081, -8.531], [-4.09, 4.172, -7.223], [-4.17, 8.328, -7.222], [-0.006, 0.027, -7.251], [0.037, 4.173, -7.324], [-0.078, 8.277, -7.254], [-6.214, 4.155, -5.926], [-6.247, 8.309, -5.915], [2.047, 8.3, -5.931], [-2.014, 4.169, -5.914], [-2.111, 8.315, -5.888], [-2.078, 10.389, -4.298], [-6.233, 6.233, -4.298], [2.078, 6.233, -4.298], [-2.078, 2.078, -4.298], [-2.078, 6.233, -4.298], [-4.156, 2.078, -2.695], [-4.156, 6.233, -2.695], [-4.156, 10.389, -2.695], [0.0, 2.078, -2.695], [0.0, 6.233, -2.695], [-4.156, 4.156, -1.348], [-4.156, 8.311, -1.348], [0.0, 0.0, -1.348], [0.0, 4.156, -1.348], [0.0, 8.311, -1.348], [-6.233, 4.156, 0.0], [-6.233, 8.311, 0.0], [2.078, 8.311, 0.0], [-2.078, 4.156, 0.0], [-2.078, 8.311, 0.0], [-2.078, 10.389, 1.603], [-6.233, 6.233, 1.603], [2.078, 6.233, 1.603], [-2.078, 2.078, 1.603], [-2.078, 6.233, 1.603], [-4.156, 2.078, 3.206], [-4.156, 6.233, 3.206], [-4.156, 10.389, 3.206], [0.0, 2.078, 3.206], [0.0, 6.233, 3.206], [-4.156, 4.156, 4.554], [-4.156, 8.311, 4.554], [0.0, 0.0, 4.554], [0.0, 4.156, 4.554], [0.0, 8.311, 4.554], [-6.234, 4.174, 5.918], [-6.245, 8.334, 5.941], [2.082, 8.303, 5.894], [-2.083, 4.094, 5.936], [-2.068, 8.308, 5.887], [-2.102, 6.218, 7.447], [-2.024, 10.385, 7.469], [-6.307, 6.25, 7.523], [2.135, 6.28, 7.533], [-2.066, 1.999, 7.546], [-4.182, 6.26, 9.059], [-0.018, 6.279, 9.079], [-4.055, 10.341, 9.12], [-0.035, 2.0, 9.214], [-4.138, 2.065, 9.197], [-0.684, 8.303, 10.3], [-0.047, 4.189, 10.398], [-4.073, 4.233, 10.44], [-4.263, 8.28, 10.486], [-8.012, 4.04, 10.556], [-2.042, 4.633, 11.771], [1.888, 4.064, 11.87], [-5.917, 4.233, 12.005], [2.633, 7.378, 12.065], [-2.272, 8.312, 12.187], [-2.16, 1.326, 12.836], [-0.735, 10.444, 13.68], [-3.727, 5.838, 13.71], [-0.524, 3.55, 13.789], [0.409, 7.132, 13.827], [-4.751, 9.223, 13.796], [-7.864, 4.392, 14.005], [-6.269, 6.693, 15.183], [-2.131, 8.037, 15.226], [-2.17, 1.113, 15.252], [-2.924, 3.458, 15.664], [1.287, 4.852, 15.729], [-2.892, 10.388, 15.729], [-1.359, 5.734, 16.815], [-5.506, 4.365, 16.864], [2.8, 7.125, 16.89], [-4.387, 7.911, 17.065], [-0.272, 9.292, 17.076], [-0.207, 2.387, 17.082], [1.302, 4.71, 18.207], [-2.854, 10.236, 18.215], [-2.857, 3.302, 18.165], [0.532, 6.973, 18.813], [-7.76, 4.209, 18.815], [-3.612, 5.583, 18.804], [-6.22, 6.504, 19.951], [-2.084, 7.877, 19.943], [2.091, 9.272, 19.93], [-5.096, 3.125, 20.136], [-0.952, 4.506, 20.139], [-5.102, 10.055, 20.159], [0.59, 6.807, 21.264], [-7.701, 4.039, 21.272], [-3.563, 5.419, 21.269], [-0.166, 9.087, 21.858], [-0.148, 2.15, 21.898], [-4.322, 7.702, 21.902]]}, "structure_relaxed_in_r2scan": {"lattice_angstrom": [[4.156, 8.311, 0.0], [-8.311, 4.156, 0.0], [-3.768, 1.963, 40.266]], "species": ["Y", "Y", "Y", "Y", "Y", "Y", "Si", "Si", "Si", "Si", "Si", "Si", "Y", "Y", "Y", "Y", "Y", "Y", "As", "As", "As", "As", "As", "As", "Y", "In", "In", "In", "In", "In", "As", "As", "As", "As", "As", "Al", "Al", "Al", "Al", "Al", "As", "As", "As", "As", "As", "In", "In", "In", "In", "In", "As", "As", "As", "As", "As", "Al", "Al", "Al", "Al", "Al", "As", "As", "As", "As", "As", "In", "In", "In", "In", "In", "As", "As", "As", "As", "As", "Al", "Al", "Al", "Al", "Al", "As", "As", "As", "As", "As", "In", "In", "In", "In", "In", "As", "As", "As", "As", "As", "Al", "Al", "Al", "Al", "Al", "As", "As", "As", "As", "As", "As", "Y", "Y", "Y", "Y", "Y", "Y", "Si", "Si", "Si", "Si", "Si", "Si", "Y", "Y", "Y", "Y", "Y", "Y", "Si", "Si", "Si", "Si", "Si", "Si", "Y", "Y", "Y", "Y", "Y", "Y", "Si", "Si", "Si", "Si", "Si", "Si"], "cartesian_positions_angstrom": [[-7.331, 5.318, -17.266], [0.978, 8.1, -17.252], [-3.191, 6.707, -17.22], [2.062, 4.745, -17.042], [-2.075, 10.282, -17.046], [-2.061, 3.376, -17.025], [-4.672, 11.2, -15.939], [-4.668, 4.237, -15.872], [-0.544, 5.66, -15.814], [-1.277, 1.098, -15.429], [-5.496, 6.606, -15.438], [-1.311, 8.034, -15.407], [-4.037, 8.841, -14.209], [1.37, 7.006, -13.967], [0.342, 10.281, -13.964], [-6.941, 4.106, -13.93], [-2.854, 5.547, -13.837], [0.275, 3.369, -13.808], [-1.16, 0.851, -13.044], [-5.414, 6.303, -12.783], [-1.248, 7.711, -12.812], [-2.185, 10.073, -12.36], [2.029, 5.092, -12.096], [-2.064, 3.584, -11.951], [-4.036, 8.285, -10.807], [1.942, 7.073, -10.315], [-1.927, 5.833, -10.449], [-6.211, 5.608, -10.192], [-2.075, 1.624, -10.114], [-1.99, 11.123, -9.951], [-4.073, 6.271, -8.651], [-4.243, 10.375, -8.682], [-0.007, 6.23, -8.665], [0.054, 2.09, -8.626], [-4.115, 2.09, -8.497], [-4.093, 4.181, -7.217], [-4.176, 8.328, -7.235], [-0.009, 0.018, -7.258], [0.043, 4.172, -7.307], [-0.083, 8.273, -7.255], [-6.221, 4.159, -5.911], [-6.238, 8.313, -5.895], [2.046, 8.299, -5.92], [-2.017, 4.169, -5.896], [-2.119, 8.315, -5.879], [-2.078, 10.389, -4.298], [-6.233, 6.233, -4.298], [2.078, 6.233, -4.298], [-2.078, 2.078, -4.298], [-2.078, 6.233, -4.298], [-4.156, 2.078, -2.695], [-4.156, 6.233, -2.695], [-4.156, 10.389, -2.695], [0.0, 2.078, -2.695], [0.0, 6.233, -2.695], [-4.156, 4.156, -1.348], [-4.156, 8.311, -1.348], [0.0, 0.0, -1.348], [0.0, 4.156, -1.348], [0.0, 8.311, -1.348], [-6.233, 4.156, 0.0], [-6.233, 8.311, 0.0], [2.078, 8.311, 0.0], [-2.078, 4.156, 0.0], [-2.078, 8.311, 0.0], [-2.078, 10.389, 1.603], [-6.233, 6.233, 1.603], [2.078, 6.233, 1.603], [-2.078, 2.078, 1.603], [-2.078, 6.233, 1.603], [-4.156, 2.078, 3.206], [-4.156, 6.233, 3.206], [-4.156, 10.389, 3.206], [0.0, 2.078, 3.206], [0.0, 6.233, 3.206], [-4.156, 4.156, 4.554], [-4.156, 8.311, 4.554], [0.0, 0.0, 4.554], [0.0, 4.156, 4.554], [0.0, 8.311, 4.554], [-6.234, 4.175, 5.902], [-6.243, 8.332, 5.929], [2.082, 8.304, 5.882], [-2.08, 4.094, 5.923], [-2.07, 8.302, 5.875], [-2.104, 6.214, 7.456], [-2.024, 10.383, 7.466], [-6.303, 6.245, 7.532], [2.132, 6.28, 7.536], [-2.062, 1.997, 7.555], [-4.182, 6.246, 9.052], [-0.014, 6.264, 9.064], [-4.056, 10.342, 9.1], [-0.029, 1.978, 9.21], [-4.148, 2.049, 9.17], [-0.674, 8.278, 10.297], [-0.04, 4.171, 10.387], [-4.085, 4.206, 10.43], [-4.231, 8.276, 10.473], [-8.018, 4.019, 10.568], [-2.054, 4.587, 11.712], [1.94, 4.036, 11.791], [-5.931, 4.251, 11.999], [2.599, 7.365, 12.04], [-2.263, 8.283, 12.161], [-2.195, 1.339, 12.815], [-0.752, 10.44, 13.69], [-3.679, 5.823, 13.711], [-0.517, 3.557, 13.795], [0.448, 7.169, 13.926], [-4.736, 9.182, 13.79], [-7.92, 4.369, 13.994], [-6.273, 6.682, 15.148], [-2.132, 8.013, 15.204], [-2.157, 1.115, 15.271], [-2.94, 3.465, 15.659], [1.287, 4.837, 15.738], [-2.915, 10.414, 15.73], [-1.364, 5.713, 16.828], [-5.505, 4.366, 16.877], [2.787, 7.13, 16.89], [-4.396, 7.923, 17.075], [-0.288, 9.287, 17.062], [-0.202, 2.394, 17.089], [1.302, 4.705, 18.24], [-2.866, 10.25, 18.23], [-2.868, 3.312, 18.182], [0.522, 6.978, 18.813], [-7.772, 4.223, 18.833], [-3.625, 5.602, 18.814], [-6.24, 6.522, 19.991], [-2.089, 7.902, 19.976], [2.081, 9.275, 19.938], [-5.116, 3.164, 20.139], [-0.964, 4.538, 20.12], [-5.113, 10.084, 20.144], [0.572, 6.845, 21.265], [-7.724, 4.089, 21.281], [-3.582, 5.46, 21.287], [-0.181, 9.121, 21.871], [-0.173, 2.18, 21.911], [-4.338, 7.745, 21.921]]}}, {"contact_face": "(110)", "contact_strains_percent": [-2.2, -3.2], "area_angstrom2": 103.6, "formula": "Al24As55In24Si30Y43", "electron_barrier_eV": 0.37, "hole_barrier_eV": 0.99, "interface_energy_J_per_m2": -0.17, "rough_electron_barriers_at_the_semiconductors_upper_and_lower_faces_from_the_field_in_its_middle_eV": [0.31, 0.44], "k_mesh": [4, 2, 1], "largest_force_eV_per_angstrom": 0.071, "relaxation_settled": true, "thickest_mixed_layer_angstrom": 4.1, "contact_atoms": 73, "contact_atoms_over_3.6_angstrom_from_the_semiconductors": 47, "structure_from_the_learned_potential": {"lattice_angstrom": [[4.156, 8.311, 0.0], [-8.311, 8.311, 0.0], [-1.452, 1.561, 40.477]], "species": ["Si", "Si", "Si", "Si", "Si", "Si", "Si", "Si", "Si", "Si", "Y", "Y", "Y", "Y", "Y", "Y", "Y", "Y", "Y", "Y", "As", "As", "As", "As", "As", "As", "In", "Y", "Y", "In", "In", "In", "In", "As", "As", "As", "As", "As", "As", "In", "Al", "Al", "Al", "Al", "Al", "Al", "As", "As", "As", "As", "As", "As", "In", "In", "In", "In", "In", "In", "As", "As", "As", "As", "As", "As", "Al", "Al", "Al", "Al", "Al", "Al", "As", "As", "As", "As", "As", "As", "In", "In", "In", "In", "In", "In", "As", "As", "As", "As", "As", "As", "Al", "Al", "Al", "Al", "Al", "Al", "As", "As", "As", "As", "As", "As", "In", "In", "In", "In", "In", "In", "As", "As", "As", "As", "As", "As", "Al", "Y", "Al", "Al", "Al", "Y", "As", "Al", "As", "As", "As", "As", "As", "Al", "As", "Y", "Y", "Y", "Y", "Y", "Y", "Y", "Y", "Y", "Si", "Si", "Si", "Si", "Si", "Si", "Si", "Si", "Si", "Si", "Y", "Y", "Y", "Y", "Y", "Y", "Y", "Y", "Y", "Y", "Si", "Si", "Si", "Si", "Si", "Si", "Si", "Si", "Si", "Si", "Y", "Y", "Y", "Y", "Y", "Y", "Y", "Y", "Y", "Y"], "cartesian_positions_angstrom": [[-0.978, 10.246, -16.438], [-1.802, 3.604, -16.429], [-4.295, 8.613, -16.418], [-3.46, 15.243, -16.412], [1.534, 5.267, -16.393], [-0.774, 5.722, -15.765], [-4.114, 4.035, -15.792], [-3.274, 10.714, -15.756], [2.586, 7.386, -15.696], [-6.617, 9.044, -15.703], [-5.286, 6.465, -14.794], [1.327, 9.783, -14.738], [-1.97, 8.138, -14.705], [0.472, 3.152, -14.686], [-4.485, 13.107, -14.688], [-2.43, 4.79, -13.55], [0.969, 6.422, -13.47], [-1.585, 11.43, -13.484], [-4.83, 9.73, -13.467], [-8.178, 8.178, -13.302], [-2.76, 14.04, -12.67], [-1.286, 2.396, -12.522], [-3.727, 7.294, -12.544], [-0.206, 9.06, -12.504], [-6.15, 12.1, -12.562], [-1.368, 6.897, -11.805], [-4.639, 5.004, -11.144], [0.03, 4.246, -10.78], [-4.138, 12.684, -10.725], [-6.243, 9.537, -10.51], [-1.888, 10.465, -10.491], [2.165, 6.863, -10.398], [2.094, 9.668, -10.128], [-4.168, 10.425, -8.809], [0.13, 2.138, -8.706], [-3.974, 14.58, -8.695], [0.284, 6.198, -8.435], [0.015, 10.386, -8.646], [-4.588, 6.25, -8.676], [-2.118, 6.434, -9.298], [-0.041, 12.481, -7.278], [-4.228, 8.41, -7.325], [-4.168, 12.516, -7.298], [0.025, -0.001, -7.315], [0.072, 4.091, -7.143], [0.014, 8.381, -7.193], [-2.1, 12.449, -5.92], [-6.249, 8.332, -5.918], [-6.17, 12.45, -5.864], [2.12, 8.329, -5.915], [-2.09, 4.156, -5.934], [-2.128, 8.309, -5.952], [-2.078, 10.389, -4.298], [-6.233, 6.233, -4.298], [-6.233, 10.389, -4.298], [2.078, 6.233, -4.298], [2.078, 10.389, -4.298], [-2.078, 6.233, -4.298], [0.0, 10.389, -2.695], [-4.156, 6.233, -2.695], [-4.156, 10.389, -2.695], [-4.156, 14.545, -2.695], [0.0, 2.078, -2.695], [0.0, 6.233, -2.695], [0.0, 12.467, -1.348], [-4.156, 8.311, -1.348], [-4.156, 12.467, -1.348], [0.0, 0.0, -1.348], [0.0, 4.156, -1.348], [0.0, 8.311, -1.348], [-2.078, 12.467, 0.0], [-6.233, 8.311, 0.0], [-6.233, 12.467, 0.0], [2.078, 8.311, 0.0], [-2.078, 4.156, 0.0], [-2.078, 8.311, 0.0], [-2.078, 10.389, 1.603], [-6.233, 6.233, 1.603], [-6.233, 10.389, 1.603], [2.078, 6.233, 1.603], [2.078, 10.389, 1.603], [-2.078, 6.233, 1.603], [0.0, 10.389, 3.206], [-4.156, 6.233, 3.206], [-4.156, 10.389, 3.206], [-4.156, 14.545, 3.206], [0.0, 2.078, 3.206], [0.0, 6.233, 3.206], [0.0, 12.467, 4.554], [-4.156, 8.311, 4.554], [-4.156, 12.467, 4.554], [0.0, 0.0, 4.554], [0.0, 4.156, 4.554], [0.0, 8.311, 4.554], [-2.083, 12.56, 5.944], [-6.221, 8.164, 5.881], [-6.221, 12.555, 5.89], [2.068, 8.244, 5.947], [-2.091, 4.129, 5.926], [-2.074, 8.356, 5.919], [-6.224, 10.354, 7.216], [-2.142, 6.243, 7.46], [1.942, 10.34, 7.503], [-2.082, 10.481, 7.47], [2.254, 6.206, 7.67], [-6.188, 6.244, 7.728], [0.059, 1.854, 8.772], [-4.303, 10.328, 8.991], [-0.106, 10.447, 9.164], [0.03, 6.149, 9.211], [-3.986, 6.442, 9.38], [-4.055, 14.465, 9.49], [-0.082, 3.807, 10.134], [-1.631, 8.364, 10.39], [-3.837, 4.189, 10.5], [-4.244, 12.21, 10.588], [-4.545, 8.652, 10.758], [3.812, 8.628, 11.068], [-1.907, 2.964, 11.504], [0.484, 6.232, 11.723], [1.779, 3.941, 11.828], [-2.604, 10.783, 11.949], [-6.214, 8.709, 12.552], [-0.837, 13.13, 12.621], [-1.833, 6.507, 12.664], [-2.746, 14.679, 12.95], [1.622, 8.105, 12.753], [0.249, 10.605, 13.501], [-0.546, 4.017, 13.714], [-3.284, 8.762, 13.686], [-5.532, 13.973, 13.796], [-2.656, 12.18, 14.754], [-5.997, 10.531, 14.794], [3.3, 8.884, 14.92], [-0.113, 7.255, 14.903], [-3.495, 5.578, 14.911], [-2.213, 2.979, 15.875], [-1.362, 9.641, 15.882], [-3.735, 14.68, 15.947], [1.157, 4.681, 15.981], [-4.709, 7.99, 16.056], [-3.67, 10.109, 16.541], [-0.372, 11.768, 16.546], [-1.166, 5.12, 16.586], [2.213, 6.8, 16.613], [-6.954, 8.476, 16.66], [-4.843, 12.536, 17.702], [0.953, 9.212, 17.723], [-5.686, 5.867, 17.792], [0.115, 2.565, 17.71], [-2.365, 7.55, 17.75], [0.575, 5.816, 18.862], [-1.924, 10.798, 18.85], [-4.403, 15.796, 18.895], [-2.764, 4.145, 18.845], [-5.224, 9.151, 18.894], [-0.622, 8.235, 20.021], [-3.135, 13.216, 20.025], [-1.465, 1.59, 20.018], [-3.943, 6.57, 20.036], [-6.456, 11.564, 20.011], [-2.929, 8.701, 20.636], [-5.446, 13.685, 20.629], [0.382, 10.363, 20.626], [-6.26, 7.035, 20.638], [-0.456, 3.716, 20.625], [-4.158, 11.116, 21.783], [1.668, 7.794, 21.799], [-0.828, 12.774, 21.775], [-7.478, 9.459, 21.795], [-1.647, 6.134, 21.793], [1.275, 4.392, 22.922], [-1.192, 9.381, 22.925], [-3.711, 14.37, 22.906], [-2.038, 2.733, 22.92], [-4.522, 7.724, 22.915]]}, "structure_relaxed_in_r2scan": {"lattice_angstrom": [[4.156, 8.311, 0.0], [-8.311, 8.311, 0.0], [-1.45, 1.605, 40.409]], "species": ["Si", "Si", "Si", "Si", "Si", "Si", "Si", "Si", "Si", "Si", "Y", "Y", "Y", "Y", "Y", "Y", "Y", "Y", "Y", "Y", "As", "As", "As", "As", "As", "As", "In", "Y", "Y", "In", "In", "In", "In", "As", "As", "As", "As", "As", "As", "In", "Al", "Al", "Al", "Al", "Al", "Al", "As", "As", "As", "As", "As", "As", "In", "In", "In", "In", "In", "In", "As", "As", "As", "As", "As", "As", "Al", "Al", "Al", "Al", "Al", "Al", "As", "As", "As", "As", "As", "As", "In", "In", "In", "In", "In", "In", "As", "As", "As", "As", "As", "As", "Al", "Al", "Al", "Al", "Al", "Al", "As", "As", "As", "As", "As", "As", "In", "In", "In", "In", "In", "In", "As", "As", "As", "As", "As", "As", "Al", "Y", "Al", "Al", "Al", "Y", "As", "Al", "As", "As", "As", "As", "As", "Al", "As", "Y", "Y", "Y", "Y", "Y", "Y", "Y", "Y", "Y", "Si", "Si", "Si", "Si", "Si", "Si", "Si", "Si", "Si", "Si", "Y", "Y", "Y", "Y", "Y", "Y", "Y", "Y", "Y", "Y", "Si", "Si", "Si", "Si", "Si", "Si", "Si", "Si", "Si", "Si", "Y", "Y", "Y", "Y", "Y", "Y", "Y", "Y", "Y", "Y"], "cartesian_positions_angstrom": [[-0.907, 10.291, -16.41], [-1.733, 3.65, -16.406], [-4.216, 8.641, -16.4], [-3.387, 15.289, -16.402], [1.6, 5.312, -16.374], [-0.707, 5.766, -15.721], [-4.033, 4.094, -15.742], [-3.208, 10.751, -15.738], [2.651, 7.44, -15.685], [-6.537, 9.088, -15.704], [-5.215, 6.512, -14.75], [1.403, 9.849, -14.73], [-1.913, 8.179, -14.647], [0.533, 3.182, -14.675], [-4.405, 13.156, -14.704], [-2.333, 4.844, -13.425], [1.035, 6.463, -13.447], [-1.529, 11.488, -13.474], [-4.776, 9.772, -13.451], [-8.1, 8.236, -13.308], [-2.759, 14.096, -12.642], [-1.19, 2.395, -12.481], [-3.683, 7.41, -12.484], [-0.119, 9.146, -12.478], [-6.068, 12.148, -12.589], [-1.201, 6.971, -11.749], [-4.709, 5.101, -11.152], [0.188, 4.189, -10.685], [-4.131, 12.712, -10.693], [-6.239, 9.454, -10.464], [-1.882, 10.45, -10.534], [2.137, 6.84, -10.258], [2.089, 9.654, -10.113], [-4.18, 10.44, -8.778], [0.127, 2.116, -8.646], [-3.979, 14.588, -8.647], [0.17, 6.189, -8.422], [-0.016, 10.379, -8.64], [-4.526, 6.256, -8.616], [-2.193, 5.718, -9.572], [-0.071, 12.476, -7.27], [-4.186, 8.386, -7.324], [-4.186, 12.514, -7.278], [0.016, -0.01, -7.272], [0.048, 4.108, -7.127], [-0.028, 8.353, -7.219], [-2.119, 12.45, -5.896], [-6.229, 8.331, -5.907], [-6.192, 12.454, -5.848], [2.086, 8.324, -5.911], [-2.114, 4.151, -5.917], [-2.127, 8.313, -5.923], [-2.078, 10.389, -4.298], [-6.233, 6.233, -4.298], [-6.233, 10.389, -4.298], [2.078, 6.233, -4.298], [2.078, 10.389, -4.298], [-2.078, 6.233, -4.298], [0.0, 10.389, -2.695], [-4.156, 6.233, -2.695], [-4.156, 10.389, -2.695], [-4.156, 14.545, -2.695], [0.0, 2.078, -2.695], [0.0, 6.233, -2.695], [0.0, 12.467, -1.348], [-4.156, 8.311, -1.348], [-4.156, 12.467, -1.348], [0.0, 0.0, -1.348], [0.0, 4.156, -1.348], [0.0, 8.311, -1.348], [-2.078, 12.467, 0.0], [-6.233, 8.311, 0.0], [-6.233, 12.467, 0.0], [2.078, 8.311, 0.0], [-2.078, 4.156, 0.0], [-2.078, 8.311, 0.0], [-2.078, 10.389, 1.603], [-6.233, 6.233, 1.603], [-6.233, 10.389, 1.603], [2.078, 6.233, 1.603], [2.078, 10.389, 1.603], [-2.078, 6.233, 1.603], [0.0, 10.389, 3.206], [-4.156, 6.233, 3.206], [-4.156, 10.389, 3.206], [-4.156, 14.545, 3.206], [0.0, 2.078, 3.206], [0.0, 6.233, 3.206], [0.0, 12.467, 4.554], [-4.156, 8.311, 4.554], [-4.156, 12.467, 4.554], [0.0, 0.0, 4.554], [0.0, 4.156, 4.554], [0.0, 8.311, 4.554], [-2.086, 12.55, 5.91], [-6.226, 8.175, 5.877], [-6.216, 12.512, 5.895], [2.08, 8.193, 5.904], [-2.094, 4.12, 5.891], [-2.098, 8.29, 5.913], [-6.09, 10.328, 7.291], [-2.217, 6.167, 7.496], [1.965, 10.304, 7.418], [-2.164, 10.458, 7.43], [2.173, 6.175, 7.66], [-6.274, 6.224, 7.692], [0.074, 1.994, 8.711], [-4.225, 10.093, 9.082], [-0.101, 10.082, 8.998], [-0.041, 6.239, 9.199], [-4.169, 6.05, 9.355], [-4.129, 14.438, 9.435], [-0.13, 3.922, 10.091], [-2.13, 8.33, 10.228], [-4.224, 3.738, 10.411], [-4.166, 12.113, 10.441], [-4.744, 7.511, 11.504], [3.582, 8.702, 10.862], [-2.013, 3.094, 11.415], [0.509, 6.408, 11.665], [1.85, 4.133, 11.71], [-2.204, 11.054, 11.816], [-6.79, 9.039, 12.69], [-1.205, 13.81, 12.763], [-1.794, 6.628, 12.63], [-2.061, 15.56, 14.348], [1.661, 8.219, 12.792], [0.303, 10.757, 13.495], [-0.471, 4.09, 13.589], [-3.138, 9.026, 13.618], [-5.476, 14.064, 13.743], [-2.53, 12.368, 14.774], [-5.916, 10.629, 14.855], [3.434, 8.951, 14.864], [-0.073, 7.339, 14.862], [-3.411, 5.71, 14.861], [-2.11, 3.072, 15.815], [-1.275, 9.744, 15.848], [-3.752, 14.723, 16.008], [1.219, 4.784, 15.906], [-4.554, 8.104, 16.039], [-3.566, 10.259, 16.506], [-0.261, 11.863, 16.505], [-1.097, 5.207, 16.532], [2.232, 6.924, 16.576], [-6.884, 8.593, 16.689], [-4.786, 12.633, 17.685], [1.028, 9.322, 17.676], [-5.604, 5.962, 17.735], [0.184, 2.68, 17.69], [-2.265, 7.642, 17.709], [0.65, 5.899, 18.826], [-1.831, 10.883, 18.807], [-4.332, 15.878, 18.858], [-2.677, 4.232, 18.807], [-5.129, 9.24, 18.848], [-0.539, 8.321, 19.968], [-3.053, 13.3, 19.971], [-1.39, 1.676, 19.966], [-3.864, 6.653, 19.975], [-6.379, 11.646, 19.968], [-2.847, 8.796, 20.599], [-5.37, 13.776, 20.602], [0.455, 10.456, 20.598], [-6.182, 7.125, 20.601], [-0.383, 3.808, 20.594], [-4.084, 11.21, 21.728], [1.739, 7.889, 21.747], [-0.752, 12.87, 21.728], [-7.406, 9.552, 21.734], [-1.578, 6.231, 21.743], [1.347, 4.474, 22.872], [-1.116, 9.465, 22.884], [-3.627, 14.456, 22.865], [-1.962, 2.82, 22.87], [-4.44, 7.81, 22.862]]}}, {"contact_face": "(001)", "contact_strains_percent": [5.3, -3.4], "area_angstrom2": 69.1, "formula": "Al16As36In16Si15Y23", "electron_barrier_eV": 0.06, "hole_barrier_eV": 1.3, "interface_energy_J_per_m2": -0.05, "rough_electron_barriers_at_the_semiconductors_upper_and_lower_faces_from_the_field_in_its_middle_eV": [-0.18, 0.3], "depth_of_the_deepest_atom_whose_bonding_differs_from_the_bulks_angstrom": 4.5, "k_mesh": [4, 2, 1], "largest_force_eV_per_angstrom": 0.099, "relaxation_settled": true, "thickest_mixed_layer_angstrom": 0.6, "contact_atoms": 38, "contact_atoms_over_3.6_angstrom_from_the_semiconductors": 20, "structure_from_the_learned_potential": {"lattice_angstrom": [[4.156, 4.156, 0.0], [-8.311, 8.311, 0.0], [0.415, -2.493, 37.749]], "species": ["Si", "Si", "Y", "Y", "Si", "Y", "As", "As", "Y", "Y", "As", "As", "Y", "Y", "In", "In", "In", "In", "As", "As", "As", "As", "Al", "Al", "Al", "Al", "As", "As", "As", "As", "In", "In", "In", "In", "As", "As", "As", "As", "Al", "Al", "Al", "Al", "As", "As", "As", "As", "In", "In", "In", "In", "As", "As", "As", "As", "Al", "Al", "Al", "Al", "As", "As", "As", "As", "In", "In", "In", "In", "As", "As", "As", "As", "Al", "Al", "Al", "Al", "As", "Y", "As", "As", "As", "Y", "Y", "Y", "Si", "Y", "Y", "Y", "Si", "Si", "Y", "Y", "Y", "Si", "Si", "Si", "Y", "Y", "Y", "Si", "Si", "Si", "Y", "Y", "Y", "Si", "Si", "Si"], "cartesian_positions_angstrom": [[0.485, 2.172, -15.088], [-3.58, 9.29, -15.07], [1.835, 4.964, -14.982], [-6.432, 7.912, -14.958], [0.504, 7.593, -14.88], [-2.277, 6.536, -14.796], [-2.075, 4.243, -12.328], [2.105, 4.117, -12.226], [-4.234, 10.097, -12.315], [0.026, 2.07, -12.194], [-6.353, 8.097, -12.112], [-2.183, 8.1, -12.065], [0.061, 6.283, -11.945], [-4.289, 6.058, -11.622], [-2.011, 4.228, -9.56], [2.109, 4.058, -9.51], [-2.096, 8.052, -9.387], [-6.267, 8.307, -9.417], [-4.142, 10.346, -8.932], [-0.024, 2.09, -8.958], [0.1, 6.248, -8.863], [-4.216, 6.242, -8.747], [0.039, 8.294, -7.286], [-4.153, 8.378, -7.264], [-0.019, -0.016, -7.354], [0.008, 4.147, -7.348], [-2.057, 8.311, -5.908], [-6.256, 8.316, -5.922], [2.076, 4.153, -5.936], [-2.046, 4.154, -5.919], [-2.078, 6.233, -4.298], [-6.233, 6.233, -4.298], [2.078, 2.078, -4.298], [2.078, 6.233, -4.298], [0.0, 6.233, -2.695], [-4.156, 6.233, -2.695], [-4.156, 10.389, -2.695], [0.0, 2.078, -2.695], [0.0, 8.311, -1.348], [-4.156, 8.311, -1.348], [0.0, 0.0, -1.348], [0.0, 4.156, -1.348], [-2.078, 8.311, 0.0], [-6.233, 8.311, 0.0], [2.078, 4.156, 0.0], [-2.078, 4.156, 0.0], [-2.078, 6.233, 1.603], [-6.233, 6.233, 1.603], [2.078, 2.078, 1.603], [2.078, 6.233, 1.603], [0.0, 6.233, 3.206], [-4.156, 6.233, 3.206], [-4.156, 10.389, 3.206], [0.0, 2.078, 3.206], [0.0, 8.311, 4.554], [-4.156, 8.311, 4.554], [0.0, 0.0, 4.554], [0.0, 4.156, 4.554], [-2.068, 8.284, 5.928], [-6.222, 8.308, 5.944], [2.068, 4.143, 5.898], [-2.09, 4.161, 5.941], [1.977, 6.202, 7.469], [-2.051, 6.235, 7.538], [-6.194, 6.204, 7.521], [2.062, 2.095, 7.53], [-0.116, 2.132, 9.056], [-4.115, 10.478, 9.139], [-4.09, 6.183, 9.206], [-0.015, 6.14, 9.241], [-5.001, 8.361, 9.987], [-7.465, 8.476, 10.078], [0.009, 8.248, 10.504], [-0.059, 4.005, 10.557], [-2.099, 4.029, 12.096], [-3.98, 10.445, 12.175], [-1.788, 8.504, 12.241], [1.67, 3.73, 12.236], [-6.113, 8.427, 12.406], [-3.903, 6.525, 12.45], [-0.132, 6.176, 12.927], [-0.497, 1.471, 12.928], [-7.463, 7.857, 14.918], [2.149, 2.602, 14.997], [-1.919, 9.353, 15.101], [-1.932, 3.954, 15.155], [-3.182, 6.594, 15.209], [1.08, 5.417, 15.292], [-5.045, 8.016, 16.951], [-0.831, 6.658, 17.081], [-0.769, 1.123, 16.966], [-3.84, 10.735, 16.962], [-3.787, 5.214, 17.064], [0.392, 3.871, 17.024], [2.183, 2.505, 18.904], [-1.951, 9.443, 18.922], [-1.93, 3.904, 18.968], [-7.363, 8.059, 18.879], [-3.18, 6.695, 18.948], [0.986, 5.286, 18.978], [-5.023, 8.052, 20.786], [-0.776, 6.664, 20.9], [-0.88, 1.104, 20.87], [-3.799, 10.754, 20.81], [-3.743, 5.272, 20.903], [0.353, 3.809, 20.878]]}, "structure_relaxed_in_r2scan": {"lattice_angstrom": [[4.156, 4.156, 0.0], [-8.311, 8.311, 0.0], [0.409, -2.501, 37.696]], "species": ["Si", "Si", "Y", "Y", "Si", "Y", "As", "As", "Y", "Y", "As", "As", "Y", "Y", "In", "In", "In", "In", "As", "As", "As", "As", "Al", "Al", "Al", "Al", "As", "As", "As", "As", "In", "In", "In", "In", "As", "As", "As", "As", "Al", "Al", "Al", "Al", "As", "As", "As", "As", "In", "In", "In", "In", "As", "As", "As", "As", "Al", "Al", "Al", "Al", "As", "As", "As", "As", "In", "In", "In", "In", "As", "As", "As", "As", "Al", "Al", "Al", "Al", "As", "Y", "As", "As", "As", "Y", "Y", "Y", "Si", "Y", "Y", "Y", "Si", "Si", "Y", "Y", "Y", "Si", "Si", "Si", "Y", "Y", "Y", "Si", "Si", "Si", "Y", "Y", "Y", "Si", "Si", "Si"], "cartesian_positions_angstrom": [[0.487, 2.174, -15.042], [-3.578, 9.272, -14.986], [1.833, 4.948, -14.941], [-6.441, 7.924, -14.912], [0.541, 7.603, -14.861], [-2.268, 6.534, -14.763], [-2.064, 4.261, -12.191], [2.09, 4.149, -12.173], [-4.257, 10.146, -12.137], [0.016, 2.089, -12.108], [-6.359, 8.115, -12.08], [-2.186, 8.127, -12.018], [0.062, 6.312, -11.89], [-4.3, 6.081, -11.633], [-2.038, 4.29, -9.446], [2.09, 4.079, -9.448], [-2.084, 8.075, -9.33], [-6.244, 8.412, -9.367], [-4.085, 10.329, -8.954], [-0.055, 2.064, -8.977], [0.108, 6.212, -8.874], [-4.209, 6.221, -8.782], [0.02, 8.281, -7.321], [-4.16, 8.36, -7.31], [-0.012, -0.033, -7.403], [0.007, 4.111, -7.373], [-2.068, 8.312, -5.899], [-6.257, 8.315, -5.921], [2.081, 4.144, -5.934], [-2.058, 4.149, -5.915], [-2.078, 6.233, -4.298], [-6.233, 6.233, -4.298], [2.078, 2.078, -4.298], [2.078, 6.233, -4.298], [0.0, 6.233, -2.695], [-4.156, 6.233, -2.695], [-4.156, 10.389, -2.695], [0.0, 2.078, -2.695], [0.0, 8.311, -1.348], [-4.156, 8.311, -1.348], [0.0, 0.0, -1.348], [0.0, 4.156, -1.348], [-2.078, 8.311, 0.0], [-6.233, 8.311, 0.0], [2.078, 4.156, 0.0], [-2.078, 4.156, 0.0], [-2.078, 6.233, 1.603], [-6.233, 6.233, 1.603], [2.078, 2.078, 1.603], [2.078, 6.233, 1.603], [0.0, 6.233, 3.206], [-4.156, 6.233, 3.206], [-4.156, 10.389, 3.206], [0.0, 2.078, 3.206], [0.0, 8.311, 4.554], [-4.156, 8.311, 4.554], [0.0, 0.0, 4.554], [0.0, 4.156, 4.554], [-2.07, 8.287, 5.917], [-6.221, 8.308, 5.932], [2.073, 4.141, 5.889], [-2.091, 4.161, 5.927], [1.97, 6.202, 7.479], [-2.041, 6.232, 7.546], [-6.19, 6.201, 7.528], [2.071, 2.093, 7.546], [-0.105, 2.192, 9.024], [-4.103, 10.515, 9.136], [-4.097, 6.193, 9.189], [-0.017, 6.167, 9.244], [-5.009, 8.387, 9.972], [-7.499, 8.535, 10.084], [0.018, 8.269, 10.504], [-0.065, 4.033, 10.561], [-2.108, 4.026, 12.081], [-3.952, 10.515, 12.148], [-1.803, 8.528, 12.199], [1.692, 3.759, 12.193], [-6.075, 8.5, 12.434], [-3.899, 6.548, 12.45], [-0.128, 6.166, 12.913], [-0.505, 1.478, 13.009], [-7.475, 7.808, 14.901], [2.129, 2.553, 14.972], [-1.932, 9.316, 15.094], [-1.942, 3.974, 15.118], [-3.174, 6.589, 15.198], [1.068, 5.396, 15.25], [-5.044, 7.982, 16.954], [-0.811, 6.63, 17.099], [-0.761, 1.079, 16.929], [-3.853, 10.702, 16.948], [-3.791, 5.199, 17.051], [0.377, 3.84, 17.01], [2.157, 2.481, 18.889], [-1.977, 9.422, 18.916], [-1.96, 3.886, 18.964], [-7.337, 8.072, 18.864], [-3.155, 6.694, 18.938], [0.994, 5.263, 18.968], [-5.008, 8.033, 20.761], [-0.779, 6.661, 20.892], [-0.858, 1.091, 20.838], [-3.822, 10.76, 20.801], [-3.751, 5.269, 20.898], [0.36, 3.831, 20.868]]}}], "notes_on_the_results": {"notes": ["in cells 1, 2, 3 and 4 the two interfaces together are rich in the semiconductor's anions, as the search could choose among a face's endings and add atoms; a real contact with fewer to draw on could have another barrier", "at electron barriers under 0.08 eV the Fermi level is inside r²SCAN's own conduction band, whose electrons may hold the barrier up", "in 3 of its 4 cells the two crystals have mixed, so the interface isn't abrupt: the barrier there is that of the mixed layer found, and not of the contact's own crystal and face, and the interface energy includes the heat of that reaction, as far as this thin cell and short search let it go", "the search could add or remove atoms at the chemical potentials given, as if from a reservoir, and the interface energy includes what that gained; had the two crystals been their only source, with pure elements left over or the alloy's proportions shifted, the same cells would give 0.90 J/m², or less if those elements reacted in turn", "along (001) this ordered alloy is a stack of pure planes, and the search tried only three of each face's four endings, so which parent compound's layer meets the contact, and a surplus of up to a plane, may come from that limit or from only a slight preference"]}, "run_times": ["structure search with the learned potential PET-MAD, 4 runs (106 to 176 atoms): 399 to 814 s each on 16 vCPUs (AMD EPYC, Intel Xeon).", "r²SCAN relaxation in our DFT code, 4 runs (106 to 176 atoms): 76 to 855 s each on 16 vCPUs (AMD EPYC, Intel Xeon).", "r²SCAN single point in our DFT code (108 atoms): 552 s on 16 vCPUs (Intel Xeon).", "r²SCAN single point in our DFT code, 2 runs (142 to 176 atoms): 112 to 114 s each on 60 vCPUs (AMD EPYC).", "r²SCAN single point in our DFT code (106 atoms): 158 s on 16 vCPUs (Intel Xeon)."]}